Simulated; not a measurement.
{"fragment": "Mo(cyclo[C(CHCH3)CHCHCHCHCH])(PhEt)", "formula": "MoC16H19", "abbreviations": {"PhEt": "ethylbenzene, C8H10"}, "face": "Mo(111)", "about": "Part of a network of reactions for the thermal atomic layer deposition of Mo on itself. The slab was cut from the crystal at rev-vdW-DF2's lattice (a = 3.149 Å), and is 9.7 Å thick, with its lowest 50% of atoms held. In rev-vdW-DF2 its surface energy is 8% above that of the lowest face that was tried, (110). In rev-vdW-DF2's tests of this slab with Cl, CO and an adatom, a finer k-mesh than the energies' moved an energy of adsorption by up to 0.03 eV (1.5%), a wider cell (where the site was the same) by 0.010 eV (0.6%), and more held layers by 0.06 eV (3.7%), where the percentages are of those energies' mean size.", "method": "Plane-wave PAW DFT. rev-vdW-DF2 made the structures and vibrations, from starts that learned potentials proposed, and r²SCAN+rVV10, optB88-vdW and RPBE are single points on those structures. optB88-vdW is close kin to rev-vdW-DF2, so their agreement shows little, and RPBE has no dispersion, so it binds large fragments too weakly. A star marks what is adsorbed. Each fragment is alone in its cell on a clean face, where a film that grows is crowded and rough. Energies are electronic, with no zero-point energy unless they say so. The slab is Mo108, with its lowest 54 atoms held, in a cell of 1.55 nm² by 27.5 Å, with a dipole correction. Its k-mesh is 2×2 shifted for structures and 2×2 shifted for energies, which are extrapolated from a Gaussian smearing of 0.2 eV. Each energy had a search for lower electronic states. rev-vdW-DF2's also tested for a magnet, and the other methods have spin only where it found one. Free molecules and solids were relaxed in rev-vdW-DF2 too, in cells and meshes of their own, and each method has one cutoff for them and the slab. Atoms count as bonded within 1.22 times the sum of their covalent radii plus 0.1 Å, and hollows of different stacking aren't told apart. Wavenumbers are with the slab held still, so by the reduced mass the stretch of a bond to one of its atoms is too low, by up to about half where that atom is much the lighter.", "search": "The learned potential PET-MAD relaxed 112 starts, which were made by docking it at random sites. It then tried 96 changes to the lowest. Another learned potential relaxed 144 more starts. DFT relaxed 4 of the proposed structures.", "known_errors": ["Against 9 binding energies of H, O and small molecules on Ru, Rh and Ir, derived from measurements, the mean absolute error was 0.33 eV (29% of the mean size) in rev-vdW-DF2, 0.49 (43%) in r²SCAN+rVV10, 0.33 (29%) in optB88-vdW and 0.29 (25%) in RPBE. In rev-vdW-DF2, all of them were too strong. RPBE's error is mostly that of NH₃ and two alkanes, which it binds too weakly or not at all. In rev-vdW-DF2, 7 differences between them of over 0.2 eV (0.61 on average) were 25% off, and 100% had the right sign. So rev-vdW-DF2 missed our pass mark (0.2 eV and 25%, with differences under 50% off and 85% right in sign). Trends between faces are barely tested. No measured case had a halogen, a precursor or a large ligand, or was on Mo or a compound.", "In all 26 whole reactions that were checked against tabulated enthalpies (of metal halides, carbonyls and RuO₄), all four methods put the way from the gaseous precursor to the film too far uphill, by a mean 1.6 to 1.9 eV a molecule (47% to 57% of the mean size). Their spread doesn't show this error, and how it's shared among the steps is unknown.", "A random 75 early fragments were searched again, about three times as hard and from another seed. In rev-vdW-DF2 that found a state over 0.1 eV lower (3% of a mean formation energy) in 6 of them, by at most 0.8 eV. The larger ones among them had had about 50 to 65 starts on PET-MAD, where later ones have 112."], "first_starts_that_became_something_else_on_PET-MAD": {"Mo(cyclo[C(CH2CH3)CHCCHCHCH])(cyclo[C(CHCH3)CHCHCHCHCH])* + H*": 4, "Mo(cyclo[C(CHCH3)CCHCHCHCH])(PhEt)* + H*": 4, "Mo(cyclo[C(CHCH3)CHCHCHCHCH])* + PhEt*": 3, "MoH(cyclo[C(CHCH3)CCHCHCHCH])(PhEt)*": 2, "others": 16}, "formation_energy_eV": {"reaction": "Mo(solid) + 16 CH4(g) → Mo(cyclo[C(CHCH3)CHCHCHCHCH])(PhEt)* + 22.5 H2(g)", "rev-vdW-DF2": 10.95, "r²SCAN+rVV10": 12.46, "optB88-vdW": 11.09, "RPBE": 16.72, "range": "5.77 eV, 45% of their mean size (1.51 eV without RPBE)", "signs": "agree"}, "in_rev-vdW-DF2": {"bonded": "Mo to 7 Mo; C to 1 Mo (×6); C to 2 Mo (×5); H to 1 Mo", "bonds_to_the_slab_Å": {"Mo1–Mo(s)": [2.57, 2.59, 2.71, 2.75, 3.01, 3.03, 3.15], "C9–Mo(s)": [2.49], "C10–Mo(s)": [2.37, 2.61], "C12–Mo(s)": [2.22, 2.4], "H13–Mo(s)": [2.07], "C14–Mo(s)": [2.38, 2.58], "C16–Mo(s)": [2.48], "C24–Mo(s)": [2.26], "C26–Mo(s)": [2.39], "C27–Mo(s)": [2.37], "C29–Mo(s)": [2.31, 2.67], "C31–Mo(s)": [2.45, 2.58], "C33–Mo(s)": [2.19]}, "own_bonds_Å": {"C2–C6": 1.53, "Mo1–C9": 2.51, "C6–C9": 1.52, "C9–C10": 1.46, "C10–C12": 1.46, "C12–C14": 1.46, "Mo1–C16": 2.5, "C14–C16": 1.46, "Mo1–C18": 2.21, "C9–C18": 1.44, "C16–C18": 1.44, "Mo1–C24": 2.52, "C20–C24": 1.53, "C24–C26": 1.47, "C26–C27": 1.47, "C27–C29": 1.45, "C29–C31": 1.47, "C31–C33": 1.45, "C26–C35": 1.44, "C33–C35": 1.44}, "bader_charge_e": -1.97, "bader_charges_e": {"Mo1": 0.42, "C2": 0.03, "C6": 0.05, "C9": -0.18, "C10": -0.21, "C12": -0.29, "C14": -0.21, "C16": -0.21, "C18": -0.19, "C20": 0.02, "C24": -0.29, "C26": -0.11, "C27": -0.2, "C29": -0.23, "C31": -0.21, "C33": -0.21, "C35": -0.13}, "work_function_eV": {"clean": 4.27, "with_it": 3.48}, "d_band_centre_of_the_bonded_atoms_when_clean_eV": -0.15, "largest_move_of_a_slab_atom_Å": 0.2, "wavenumbers_cm-1": "48 72 86 93 109 124 144 160 173 175 177 187 197 203 211 216 236 255 268 282 316 337 339 343 405 435 438 484 487 507 515 550 557 563 612 639 664 689 698 719 735 738 752 760 763 803 812 834 859 881 908 911 935 945 948 966 1011 1017 1020 1036 1048 1080 1096 1107 1113 1135 1152 1212 1239 1247 1266 1268 1299 1301 1309 1320 1343 1347 1355 1356 1361 1366 1384 1404 1408 1423 1439 1442 1447 2501 2809 2892 2913 2942 2946 2954 2963 2989 3003 3008 3011 3013 3016 3025 3033 3035 3065 3091", "poses_and_their_eV_above_it_on_the_structures_mesh": [["Mo to 7 Mo; C to 1 Mo (×6); C to 2 Mo (×5); H to 1 Mo", 0.0], ["Mo to 7 Mo; C to 1 Mo (×5); C to 2 Mo (×5); H to 1 Mo", 0.25], ["Mo to 7 Mo; C to 1 Mo (×7); C to 2 Mo (×5); H to 1 Mo (×2)", 0.28]], "structure_Å": "Mo1 0.00 0.00 0.98; C2 -0.45 -3.54 4.36; H3 -0.86 -2.83 5.10; H4 -1.27 -4.18 4.01; H5 0.28 -4.18 4.88; C6 0.21 -2.79 3.19; H7 0.63 -3.54 2.49; H8 1.07 -2.21 3.56; C9 -0.76 -1.87 2.47; C10 -1.87 -2.50 1.76; H11 -1.97 -3.59 1.84; C12 -3.12 -1.79 1.54; H13 -4.04 -2.33 1.95; C14 -3.13 -0.34 1.74; H15 -4.11 0.13 1.80; C16 -2.01 0.29 2.43; H17 -2.20 1.25 2.94; C18 -0.93 -0.51 2.92; H19 -0.35 -0.16 3.79; C20 1.81 1.79 3.24; H21 0.74 1.87 3.50; H22 2.40 1.74 4.17; H23 2.06 2.74 2.74; C24 2.04 0.58 2.35; H25 1.56 -0.34 2.73; C26 3.43 0.25 1.96; C27 3.84 -1.16 1.85; H28 3.21 -1.86 2.40; C29 5.25 -1.49 1.78; H30 5.55 -2.44 2.24; C31 6.28 -0.44 1.81; H32 7.25 -0.74 2.22; C33 5.84 0.91 2.13; H34 6.51 1.58 2.68; C35 4.45 1.25 2.04; H36 4.18 2.25 2.40; Mo(s) -0.09 -0.03 -1.59; Mo(s) -2.41 -1.36 -0.52; Mo(s) 2.13 -1.35 -0.66; Mo(s) -0.11 2.53 -0.68; Mo(s) 2.14 1.22 0.19; Mo(s) -0.11 -2.59 0.17; Mo(s) -2.31 1.25 0.16; Mo(s) -4.75 -2.74 0.05; Mo(s) 4.26 -2.64 0.04; Mo(s) 6.48 -1.34 -0.60; Mo(s) 6.49 1.28 0.08"}, "notes_on_the_results": {"doubts": ["It has a ring that lies on the slab, and holds its Mo by only one carbon, so it's well on the way to splitting."]}, "run_times": ["a search for a fragment's poses with the learned potential PET-MAD (144 atoms): 1,731 s on 16 vCPUs (Intel Xeon).", "relaxations with a learned potential, and not DFT (144 atoms): 43 s on one shared H100.", "rev-vdW-DF2 relaxation of a slab, 5 runs (108 to 144 atoms): 110 to 764 s each on 16 vCPUs (AMD EPYC, Intel Xeon).", "rev-vdW-DF2 single point on a slab, with a search for lower electronic states, 3 runs (108 to 144 atoms): 54 to 1,188 s each on 16 vCPUs (AMD EPYC, Intel Xeon).", "r²SCAN+rVV10 single point on a slab, with a search for lower electronic states, 2 runs (108 to 144 atoms): 330 to 440 s each on 16 vCPUs (Intel Xeon).", "optB88-vdW single point on a slab, with a search for lower electronic states, 2 runs (108 to 144 atoms): 64 to 270 s each on 16 vCPUs (AMD EPYC, Intel Xeon).", "RPBE single point on a slab, with a search for lower electronic states, 2 runs (108 to 144 atoms): 70 to 240 s each on 16 vCPUs (AMD EPYC, Intel Xeon).", "rev-vdW-DF2 force constants of an adsorbate by finite differences in the DFT code, 6 runs (144 atoms): 1,423 to 2,742 s each on 16 vCPUs (AMD EPYC)."]}